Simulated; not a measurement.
{"formula": "WMoS4", "space_group": "P-6m2", "property": "point defect", "of": {"defect": "Nb on Mo's site"}, "method": {"name": "r²SCAN+rVV10 supercell at one k-point, searched from several starting structures in PBEsol, corrected for its size, and set against HSE06's band edges", "program": "VASP 6.6.1, with our DFT code for the band edges and the permittivity, and pydefect 0.10.1 for the correction", "known_error": "Twenty-four acceptors' levels were 0.26 eV from measured ones on average, and mostly too deep; formation energies were 0.5 eV off for Schottky and Frenkel pairs, nearly all in halides, and a like calculation of neutral oxygen vacancies was 0.8 eV off."}, "notes": ["Charges from +1 to −1 were calculated, in a supercell of 54 atoms whose images lie 9.5 Å apart. There, at one mean-value k-point, away from Γ, VASP relaxed eight defect structures with PBEsol, and then, with r²SCAN+rVV10, the best at each charge that the defect held. A relaxation stops, often at its first step in the second functional, once it is predicted to gain under 4 meV more in the first or 8 meV in the second, and that gain is counted. One that runs out of steps may have up to 50 meV left. The size correction (after Kumagai and Oba) uses a static permittivity of 5.6 to 14.1 by axis.", "Where Nb has a partly filled d or f shell, its levels are less sure, since r²SCAN misplaces such a shell.", "Only the nearest neighbours are listed, so longer bonds may be left out."], "caution": "The crystal's structure or ground state is in some doubt; see the notes after the results.", "structure": {"cell": {"a": 3.171, "c": 12.464}, "sites": [["W", "1a", 0, 0, 0], ["Mo", "1d", "1/3", "2/3", 0.5], ["S", "2g", 0, 0, 0.3751], ["S", "2h", "1/3", "2/3", 0.1253]], "relaxed_in": "r²SCAN+rVV10", "starting_structure": "a calculated one from the Alexandria database"}, "values": {"host_band_gap_eV": 1.37, "stable_charges": [0, -1], "transition_levels": [{"charges": "0/-1", "above_valence_band_eV": 0.09, "below_conduction_band_eV": 1.28, "kind": "shallow acceptor"}], "formation_energy_with_fermi_level_at_valence_band_top_eV": {"0": 0.3, "-1": 0.39}, "formation_energy_with_fermi_level_in_mid_gap_eV": -0.3, "growth_for_these_energies": {"favours_the_defect": "most", "chemical_potentials_from_elements_at_0_K_eV": {"Nb": -2.98, "Mo": -2.28}, "in_equilibrium_with": ["solid WS₂ from the Materials Project", "solid NbS₂ from the Materials Project"]}}, "ground_state": {"method": "r²SCAN+rVV10", "program": "our DFT code", "energy_above_hull_meV_per_atom": 0, "magnetic_order": "none"}, "notes_on_the_results": {"notes": ["Aligned by the mean electrostatic potential, HSE06's valence-band top lies 0.25 eV below r²SCAN+rVV10's, and its conduction-band bottom 0.09 eV above r²SCAN+rVV10's, whose gap is 1.02 eV with the supercell's settings. These values leave out spin–orbit coupling, which narrows the ground state's gap by 0.02 eV. Unless it is said below, a deep level stays put while those edges move, so its depth changes by that edge's shift.", "The level (0/−1) is shallow: no deeper state of its hole was found by a search that began in PBEsol, and a hydrogen-like model with a calculated band mass of 0.71 free-electron masses binds it by roughly 0.09 eV.", "At a charge of −1, it has 6 S at 2.45 Å, where Mo had 6 S at 2.40 Å.", "With the Fermi level less than 0.98 eV below the conduction-band bottom its energy is below zero, so it would form until it had pushed the Fermi level back.", "The remaining notes are on the crystal's structure and ground state.", "The crystal's relaxation began in space group P3m1 with 6 atoms in the primitive cell, and ended within 0.03 Å of the higher symmetry of space group P-6m2.", "At its size, the gap in r²SCAN+rVV10 is typically 20 to 40% too narrow, by our tests, and can be under half the real one."]}, "run_times": {"this_property": ["Our DFT code, r²SCAN single point, 2 runs (6 atoms): 5 s (98 k-points) and 8 s (432 k-points) on 4 vCPUs (AMD EPYC).", "Our DFT code, r²SCAN single point with band energies, 3 runs (6 atoms, 225 k-points): from 5 s (bands at 17 k-points) to 13 s (bands at 179 k-points) on 4 vCPUs (AMD EPYC), summing to 24 s.", "Our DFT code, HSE06 single point with band energies (6 atoms, 225 k-points, bands at 1 k-point): 37 s on 16 vCPUs (AMD EPYC).", "Our DFT code, HSE06 single point (6 atoms, 225 k-points): 27 s on 16 vCPUs (AMD EPYC).", "Our DFT code, r²SCAN DFPT Γ-point phonons, permittivity and Born charges with their ground state (6 atoms, 225 k-points, 4,704-point non-uniform k-mesh for the field's response in a reduced basis): 7.6 min on 16 vCPUs (AMD EPYC).", "pydefect, finite-size charge corrections, 7 runs: 2 to 3 s each on 4 vCPUs (AMD EPYC), summing to 17 s.", "Its runs, timed or not, include those on the perfect crystal, and any on an element, but not those behind its hull of competing phases."]}}